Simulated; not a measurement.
{"formula": "Tl3Ga9O2S13", "space_group": "P-6", "property": "band gap", "method": {"name": "HSE06, without phonons or spin–orbit coupling, but for the values that name the coupling", "program": "dft", "known_error": "In our tests on 56 compounds of Tl, Pb or Bi, HSE06 without spin–orbit coupling missed the measured gap by 0.5 eV on average, and was usually too wide."}, "notes": ["The change that spin–orbit coupling makes to the gap is from HSE06 made self-consistent with it.", "In our tests on 16 gaps under 4 eV, HSE06 with the coupling was 0.2 eV narrower than measured on average, and it can be 1 eV narrower in an ionic crystal."], "values": {"band_gap_eV": 3.0, "gap_type": "indirect, but nearly direct", "valence_top_at": "Γ", "conduction_bottom_at": "K", "least_direct_gap_eV": 3.02, "least_direct_gap_at": "K", "band_gap_with_spin_orbit_eV": 2.82, "gap_type_with_spin_orbit": "direct, or nearly so", "least_direct_gap_with_spin_orbit_eV": 2.82}, "structure": {"cell": {"a": 9.643, "c": 7.443}, "sites": [["Tl", "1a", 0, 0, 0], ["Tl", "1b", 0, 0, 0.5], ["Tl", "1c", "1/3", "2/3", 0], ["Ga", "3k", 0.072, 0.4566, 0.5], ["Ga", "6l", 0.4421, 0.2458, 0.2348], ["O", "2i", "2/3", "1/3", 0.2361], ["S", "1d", "1/3", "2/3", 0.5], ["S", "3j", 0.3616, 0.3337, 0], ["S", "3k", 0.3852, 0.3388, 0.5], ["S", "6l", 0.0222, 0.3176, 0.2453]], "relaxed_in": "r²SCAN", "starting_structure": "a calculated one from the Materials Project"}, "ground_state": {"method": "r²SCAN", "program": "dft", "energy_above_hull_meV_per_atom": 7, "band_gap_eV": 2.51, "band_gap_with_spin_orbit_eV": 2.32, "magnetic_order": "none"}, "run_times": {"this_property": ["HSE06 single point with band energies, 2 runs (27 atoms): 31 s (12 k-points, bands at 1 k-point) and 1.9 min (3×3×3 k-mesh, bands at 5 k-points) on 16 vCPUs (AMD EPYC).", "HSE06+SOC single point with band energies (27 atoms, 12 k-points, bands at 1 k-point): 2.5 min on 32 vCPUs (AMD EPYC).", "Together these used 2.0 vCPU-hours."]}}